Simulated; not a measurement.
{"formula": "Ce6Si4S17", "space_group": "P-1", "property": "the gap and the moments in a hybrid functional", "method": {"name": "a hybrid functional, starting from the crystal as relaxed in r²SCAN", "program": "dft", "settings": {"hybrid": "PBE0"}, "run_in": "PBE0", "as_run": ["The DFT code calculated the crystal as relaxed in r²SCAN, with no atom moved and in its magnetic order, in PBE0, which has 25% exact exchange at every range, with the rest of exchange and correlation from PBE."], "in_general": "Bands and any moments are made self-consistent in the hybrid from the ground state's magnetic order, with atoms held and without spin–orbit coupling. The less a crystal screens, the more exact exchange it needs. In our tests against 125 nonmagnetic solids' measured gaps, HSE06 was mostly nearer where PBE0 gave under 5 eV, which averaged 0.5 too wide. PBE0 was nearer above. Beyond 6.5 eV both fell short. The DFT code gives the levels and the moments, and our own scripts find the band edges among them."}, "notes": ["The DFT code calculated the crystal as relaxed in r²SCAN, with no atom moved and in its magnetic order, in PBE0, which has 25% exact exchange at every range, with the rest of exchange and correlation from PBE."], "values": {"band_gap_by_PBE0_in_eV": 4.31}, "structure": {"cell": {"a": 9.004, "b": 10.058, "c": 14.372, "alpha": 82.14, "beta": 86.82, "gamma": 89.3}, "sites": [["Ce", "2i", 0.0209, 0.2692, 0.4591], ["Ce", "2i", 0.0826, 0.5804, 0.1668], ["Ce", "2i", 0.1057, 0.8827, 0.8176], ["Ce", "2i", 0.3311, 0.9124, 0.342], ["Ce", "2i", 0.3686, 0.5671, 0.6759], ["Ce", "2i", 0.4472, 0.2376, 0.0009], ["Si", "2i", 0.231, 0.9384, 0.0985], ["Si", "2i", 0.2488, -0.0021, 0.5842], ["Si", "2i", 0.2513, 0.5589, 0.9241], ["Si", "2i", 0.2741, 0.5586, 0.3938], ["S", "2i", 0.0101, 0.8737, 0.1141], ["S", "2i", 0.0152, 0.9934, 0.6232], ["S", "2i", 0.0424, 0.6474, 0.9524], ["S", "2i", 0.0696, 0.6445, 0.7219], ["S", "2i", 0.1063, 0.7003, 0.3456], ["S", "2i", 0.1861, 0.4819, 0.5314], ["S", "2i", 0.2482, 0.1133, 0.1667], ["S", "2i", 0.2568, 0.3858, 0.8521], ["S", "2i", 0.2945, 0.8072, 0.5408], ["S", "2i", 0.2983, 0.4112, 0.3039], ["S", "2i", 0.3084, 0.1316, 0.4632], ["S", "2i", 0.3212, 0.9814, 0.9572], ["S", "2i", 0.3395, 0.4999, 0.0569], ["S", "2i", 0.3557, 0.0256, 0.7061], ["S", "2i", 0.3666, 0.7839, 0.1657], ["S", "2i", 0.3833, 0.7097, 0.8402], ["S", "2i", 0.4809, 0.6539, 0.3943]], "relaxed_in": "r²SCAN", "starting_structure": "a measured one from the Crystallography Open Database"}, "notes_on_the_results": {"notes": ["Band gap (PBE0): 4.31 eV, indirect, from the zone-boundary point k = (0, 0.5, 0.5) to the zone-boundary point k = (0.5, 0.5, 0.5). Both edges belong to the majority spin. The least direct gap within one spin is 4.35 eV, at Γ. r²SCAN's own gap is 0.58 eV, and direct. Here k is in the reciprocal axes of the conventional cell.", "Moments in PBE0: Ce1 0.98 (0.98 before), Ce2 0.99 (0.99 before), Ce3 0.99 (1.00 before), Ce4 0.99 (1.00 before), Ce5 0.99 (1.00 before), Ce6 0.99 (1.00 before) μB, with a net moment of 2.00 μB per formula unit."]}, "run_times": {"this_calculation": ["PBE0 single point, with its SCF unconverged, 2 runs (54 atoms, 4 k-points, spin-polarised): 3.3 to 9.2 min each on 32 vCPUs.", "PBEsol+U single point, with its SCF unconverged, 2 runs (54 atoms, 4 k-points, spin-polarised): 7.7 to 25 min each on 16 vCPUs (AMD EPYC).", "PBEsol+U single point, 2 runs (54 atoms, 4 k-points, spin-polarised): 43 s to 25 min each on 16 vCPUs (AMD EPYC).", "PBEsol+U search for the lowest filling of the orbitals (54 atoms, 4 k-points, spin-polarised, light settings): 17 min on 16 vCPUs (AMD EPYC).", "PBE0 single point (54 atoms, 4 k-points, spin-polarised): 81 min on 32 vCPUs (AMD EPYC).", "PBE0 single point with band energies (54 atoms, 4 k-points, bands at 6 k-points, spin-polarised): 85 min on 32 vCPUs (AMD EPYC).", "Together these used 115 vCPU-hours."]}}